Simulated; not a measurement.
{"material": "amorphous B₀.₆Si₀.₄O₁.₀₃N₀.₄₄ on 4H-SiC", "family": "amorphous insulators on GaN and silicon carbide", "design": {"channel": "4H-SiC", "host": "B", "guest": "Si", "share": 0.4, "nitrogen": 0.3}, "what": "one periodic stack of amorphous B₀.₆Si₀.₄O₁.₀₃N₀.₄₄ and 4H-SiC(0001), with two interfaces", "formula": "B30C120H24N26O58Si140", "method": "Quenched from the melt with the learned potential PET-MAD, and partly relaxed in r²SCAN with the channel's inner planes held. The barriers use this stack's line-up, HSE06 edges for the channel, and dielectric-dependent PBE0 edges for the vibrating glass. The channel is two mirrored halves, whose backs are capped with hydrogen and face each other across a gap.", "check_against_measurements": {"summary": "Barriers for holes were compared with 18 photoemission values from three groups, mostly of simple oxides on GaN. A change of insulator within one group's values was 0.63 eV off, against 1.03 eV for predicting no change, but among the metal oxides alone it was hardly better than predicting no change. Barriers for electrons failed the same check (1.6 eV off, no better than no change), and oxynitrides, the interface's own dipole and the other properties are unchecked.", "properties": {"barrier for holes": {"bar": "missed, with an error in a change of 0.63 eV, where 0.5 was allowed and predicting no change gives 1.03", "least_change_taken_as_resolved": "0.65 eV"}}, "failed": {"barrier for electrons": "an error in a change of 1.63 eV, against a bar of 0.50 and 1.60 for predicting no change"}}, "known_limit": "Against 12 measured cases on GaN and SiC, ten of this method's conduction edges were within about 0.8 eV, as often high as low. MgO's was about 3 eV too low, and that of an oxide of Al and Ti 1.5 eV too high. So a change in the barrier for electrons between insulators was no better than predicting none.", "caveats": ["By our own rule, a cell is partly crystallised if its cations' strongest Bragg peak is over half a perfect crystal's. Glassy ones have 0.15 to 0.4 of it, and some lie between.", "The hybrid's gaps of these glasses can miss those of real films by about 2 eV either way. Silica's is 9.9 eV against a measured 8.9 (Afanas'ev and Stesmans, 2000), and MgO's barriers on GaN are 2.3 eV for holes and 0.1 for electrons, against a measured 1.2 and 2.8 (Supardan and colleagues, 2019)."], "quench_ps": 13.8, "partly_crystallised": false, "strongest_bragg_peak_of_the_cations": 0.173, "barriers_ev": {"electrons": 3.145, "holes": 1.584}, "r2scan_gap_at_one_k_point_ev": 2.64, "largest_force_left_ev_angstrom": 0.145, "structure_from_learned_potential": {"lattice_angstrom": [[9.228, 5.328, 0.0], [-9.228, 5.328, 0.0], [0.0, 0.0, 46.127]], "sites_fractional": [["Si", 0.0, 0.5073, 0.5933], ["Si", 0.1747, 0.8417, 0.5956], ["Si", 0.0049, 0.0064, 0.5934], ["Si", 0.1678, 0.3362, 0.5967], ["Si", 0.3257, 0.6643, 0.5927], ["Si", 0.3355, 0.1757, 0.593], ["Si", 0.5006, 0.5049, 0.5931], ["Si", 0.6697, 0.8403, 0.5931], ["Si", 0.4987, 1.0, 0.591], ["Si", 0.6611, 0.3287, 0.5934], ["Si", 0.8328, 0.6744, 0.5969], ["Si", 0.8304, 0.1624, 0.5948], ["C", 0.1656, 0.6729, 0.5795], ["C", 0.3338, 0.0061, 0.5799], ["C", 0.1683, 0.1733, 0.5801], ["C", 0.3308, 0.5003, 0.5807], ["C", 0.4972, 0.8306, 0.5801], ["C", 0.5015, 0.3385, 0.5795], ["C", 0.6687, 0.672, 0.581], ["C", 0.8372, 0.003, 0.5796], ["C", 0.6679, 0.1664, 0.5797], ["C", 0.8298, 0.5028, 0.5828], ["C", 0.0034, 0.836, 0.5826], ["C", 0.9991, 0.3354, 0.5829], ["Si", 0.1665, 0.6684, 0.5391], ["Si", 0.3326, 0.0007, 0.5391], ["Si", 0.167, 0.1684, 0.5394], ["Si", 0.3322, 0.4992, 0.5396], ["Si", 0.4993, 0.8321, 0.5391], ["Si", 0.5001, 0.334, 0.539], ["Si", 0.6675, 0.6677, 0.5397], ["Si", 0.8343, 0.0008, 0.5391], ["Si", 0.6673, 0.1668, 0.5391], ["Si", 0.8325, 0.5009, 0.5402], ["Si", 0.0006, 0.8333, 0.5403], ["Si", 0.0, 0.3332, 0.5404], ["C", 0.1667, 0.5, 0.526], ["C", 0.3333, 0.8333, 0.526], ["C", 0.1667, 1.0, 0.526], ["C", 0.3333, 0.3333, 0.526], ["C", 0.5, 0.6667, 0.526], ["C", 0.5, 0.1667, 0.526], ["C", 0.6667, 0.5, 0.526], ["C", 0.8333, 0.8333, 0.526], ["C", 0.6667, 1.0, 0.526], ["C", 0.8333, 0.3333, 0.526], ["C", 0.0, 0.6667, 0.526], ["C", 0.0, 0.1667, 0.526], ["Si", 0.1667, 0.5, 0.4849], ["Si", 0.3333, 0.8333, 0.4849], ["Si", 0.1667, 1.0, 0.4849], ["Si", 0.3333, 0.3333, 0.4849], ["Si", 0.5, 0.6667, 0.4849], ["Si", 0.5, 0.1667, 0.4849], ["Si", 0.6667, 0.5, 0.4849], ["Si", 0.8333, 0.8333, 0.4849], ["Si", 0.6667, 1.0, 0.4849], ["Si", 0.8333, 0.3333, 0.4849], ["Si", 0.0, 0.6667, 0.4849], ["Si", 0.0, 0.1667, 0.4849], ["C", 0.1667, 0.6667, 0.4713], ["C", 0.3333, 0.0, 0.4713], ["C", 0.1667, 0.1667, 0.4713], ["C", 0.3333, 0.5, 0.4713], ["C", 0.5, 0.8333, 0.4713], ["C", 0.5, 0.3333, 0.4713], ["C", 0.6667, 0.6667, 0.4713], ["C", 0.8333, 0.0, 0.4713], ["C", 0.6667, 0.1667, 0.4713], ["C", 0.8333, 0.5, 0.4713], ["C", 0.0, 0.8333, 0.4713], ["C", 0.0, 0.3333, 0.4713], ["Si", 0.1667, 0.6667, 0.4303], ["Si", 0.3333, 0.0, 0.4303], ["Si", 0.1667, 0.1667, 0.4303], ["Si", 0.3333, 0.5, 0.4303], ["Si", 0.5, 0.8333, 0.4303], ["Si", 0.5, 0.3333, 0.4303], ["Si", 0.6667, 0.6667, 0.4303], ["Si", 0.8333, 0.0, 0.4303], ["Si", 0.6667, 0.1667, 0.4303], ["Si", 0.8333, 0.5, 0.4303], ["Si", 0.0, 0.8333, 0.4303], ["Si", 0.0, 0.3333, 0.4303], ["C", 1.0, 0.5, 0.4168], ["C", 0.1667, 0.8333, 0.4168], ["C", 0.0, 0.0, 0.4168], ["C", 0.1667, 0.3333, 0.4168], ["C", 0.3333, 0.6667, 0.4168], ["C", 0.3333, 0.1667, 0.4168], ["C", 0.5, 0.5, 0.4168], ["C", 0.6667, 0.8333, 0.4168], ["C", 0.5, 1.0, 0.4168], ["C", 0.6667, 0.3333, 0.4168], ["C", 0.8333, 0.6667, 0.4168], ["C", 0.8333, 0.1667, 0.4168], ["Si", 1.0, 0.5, 0.3758], ["Si", 0.1667, 0.8333, 0.3758], ["Si", 0.0, 0.0, 0.3758], ["Si", 0.1667, 0.3333, 0.3758], ["Si", 0.3333, 0.6667, 0.3758], ["Si", 0.3333, 0.1667, 0.3758], ["Si", 0.5, 0.5, 0.3758], ["Si", 0.6667, 0.8333, 0.3758], ["Si", 0.5, 1.0, 0.3758], ["Si", 0.6667, 0.3333, 0.3758], ["Si", 0.8333, 0.6667, 0.3758], ["Si", 0.8333, 0.1667, 0.3758], ["C", 0.1667, 0.6667, 0.3621], ["C", 0.3333, 0.0, 0.3621], ["C", 0.1667, 0.1667, 0.3621], ["C", 0.3333, 0.5, 0.3621], ["C", 0.5, 0.8333, 0.3621], ["C", 0.5, 0.3333, 0.3621], ["C", 0.6667, 0.6667, 0.3621], ["C", 0.8333, 0.0, 0.3621], ["C", 0.6667, 0.1667, 0.3621], ["C", 0.8333, 0.5, 0.3621], ["C", 0.0, 0.8333, 0.3621], ["C", 0.0, 0.3333, 0.3621], ["H", 0.1667, 0.6667, 0.3389], ["H", 0.3333, 0.0, 0.3389], ["H", 0.1667, 0.1667, 0.3389], ["H", 0.3333, 0.5, 0.3389], ["H", 0.5, 0.8333, 0.3389], ["H", 0.5, 0.3333, 0.3389], ["H", 0.6667, 0.6667, 0.3389], ["H", 0.8333, 0.0, 0.3389], ["H", 0.6667, 0.1667, 0.3389], ["H", 0.8333, 0.5, 0.3389], ["H", 0.0, 0.8333, 0.3389], ["H", 0.0, 0.3333, 0.3389], ["Si", 0.008, 0.508, 0.9984], ["Si", 0.1707, 0.8346, 0.9998], ["Si", 0.0084, 0.0106, 0.9987], ["Si", 0.1731, 0.3361, 0.0011], ["Si", 0.3383, 0.6665, 0.0021], ["Si", 0.3365, 0.1688, 0.0027], ["Si", 0.5026, 0.4999, 0.0009], ["Si", 0.6668, 0.8352, 0.9978], ["Si", 0.4968, 0.0008, 0.0027], ["Si", 0.6683, 0.3367, 0.0008], ["Si", 0.838, 0.6706, 0.0001], ["Si", 0.8295, 0.1667, 0.9979], ["C", 0.1709, 0.6693, 0.0139], ["C", 0.3313, 1.0, 0.0153], ["C", 0.1696, 0.1696, 0.0147], ["C", 0.3372, 0.5008, 0.0154], ["C", 0.5039, 0.8355, 0.014], ["C", 0.5033, 0.3361, 0.0152], ["C", 0.6692, 0.67, 0.0123], ["C", 0.8358, 0.002, 0.0118], ["C", 0.6676, 0.169, 0.0138], ["C", 0.8383, 0.5028, 0.0129], ["C", 0.0043, 0.8394, 0.0124], ["C", 0.0004, 0.3349, 0.0111], ["Si", 0.1671, 0.667, 0.0548], ["Si", 0.3325, 0.9995, 0.0555], ["Si", 0.1667, 0.1669, 0.0552], ["Si", 0.334, 0.4997, 0.0554], ["Si", 0.5012, 0.8335, 0.0549], ["Si", 0.5005, 0.3339, 0.0554], ["Si", 0.667, 0.6678, 0.0541], ["Si", 0.8338, 0.0003, 0.0537], ["Si", 0.6674, 0.1674, 0.0547], ["Si", 0.8345, 0.5004, 0.0543], ["Si", 0.0009, 0.8349, 0.0541], ["Si", 0.9994, 0.3335, 0.0537], ["C", 0.1667, 0.5, 0.0681], ["C", 0.3333, 0.8333, 0.0681], ["C", 0.1667, 1.0, 0.0681], ["C", 0.3333, 0.3333, 0.0681], ["C", 0.5, 0.6667, 0.0681], ["C", 0.5, 0.1667, 0.0681], ["C", 0.6667, 0.5, 0.0681], ["C", 0.8333, 0.8333, 0.0681], ["C", 0.6667, 1.0, 0.0681], ["C", 0.8333, 0.3333, 0.0681], ["C", 0.0, 0.6667, 0.0681], ["C", 0.0, 0.1667, 0.0681], ["Si", 0.1667, 0.5, 0.1092], ["Si", 0.3333, 0.8333, 0.1092], ["Si", 0.1667, 1.0, 0.1092], ["Si", 0.3333, 0.3333, 0.1092], ["Si", 0.5, 0.6667, 0.1092], ["Si", 0.5, 0.1667, 0.1092], ["Si", 0.6667, 0.5, 0.1092], ["Si", 0.8333, 0.8333, 0.1092], ["Si", 0.6667, 1.0, 0.1092], ["Si", 0.8333, 0.3333, 0.1092], ["Si", 0.0, 0.6667, 0.1092], ["Si", 0.0, 0.1667, 0.1092], ["C", 0.1667, 0.6667, 0.1228], ["C", 0.3333, 0.0, 0.1228], ["C", 0.1667, 0.1667, 0.1228], ["C", 0.3333, 0.5, 0.1228], ["C", 0.5, 0.8333, 0.1228], ["C", 0.5, 0.3333, 0.1228], ["C", 0.6667, 0.6667, 0.1228], ["C", 0.8333, 0.0, 0.1228], ["C", 0.6667, 0.1667, 0.1228], ["C", 0.8333, 0.5, 0.1228], ["C", 0.0, 0.8333, 0.1228], ["C", 0.0, 0.3333, 0.1228], ["Si", 0.1667, 0.6667, 0.1638], ["Si", 0.3333, 0.0, 0.1638], ["Si", 0.1667, 0.1667, 0.1638], ["Si", 0.3333, 0.5, 0.1638], ["Si", 0.5, 0.8333, 0.1638], ["Si", 0.5, 0.3333, 0.1638], ["Si", 0.6667, 0.6667, 0.1638], ["Si", 0.8333, 0.0, 0.1638], ["Si", 0.6667, 0.1667, 0.1638], ["Si", 0.8333, 0.5, 0.1638], ["Si", 0.0, 0.8333, 0.1638], ["Si", 0.0, 0.3333, 0.1638], ["C", 1.0, 0.5, 0.1773], ["C", 0.1667, 0.8333, 0.1773], ["C", 0.0, 0.0, 0.1773], ["C", 0.1667, 0.3333, 0.1773], ["C", 0.3333, 0.6667, 0.1773], ["C", 0.3333, 0.1667, 0.1773], ["C", 0.5, 0.5, 0.1773], ["C", 0.6667, 0.8333, 0.1773], ["C", 0.5, 1.0, 0.1773], ["C", 0.6667, 0.3333, 0.1773], ["C", 0.8333, 0.6667, 0.1773], ["C", 0.8333, 0.1667, 0.1773], ["Si", 1.0, 0.5, 0.2183], ["Si", 0.1667, 0.8333, 0.2183], ["Si", 0.0, 0.0, 0.2183], ["Si", 0.1667, 0.3333, 0.2183], ["Si", 0.3333, 0.6667, 0.2183], ["Si", 0.3333, 0.1667, 0.2183], ["Si", 0.5, 0.5, 0.2183], ["Si", 0.6667, 0.8333, 0.2183], ["Si", 0.5, 1.0, 0.2183], ["Si", 0.6667, 0.3333, 0.2183], ["Si", 0.8333, 0.6667, 0.2183], ["Si", 0.8333, 0.1667, 0.2183], ["C", 0.1667, 0.6667, 0.232], ["C", 0.3333, 0.0, 0.232], ["C", 0.1667, 0.1667, 0.232], ["C", 0.3333, 0.5, 0.232], ["C", 0.5, 0.8333, 0.232], ["C", 0.5, 0.3333, 0.232], ["C", 0.6667, 0.6667, 0.232], ["C", 0.8333, 0.0, 0.232], ["C", 0.6667, 0.1667, 0.232], ["C", 0.8333, 0.5, 0.232], ["C", 0.0, 0.8333, 0.232], ["C", 0.0, 0.3333, 0.232], ["H", 0.1667, 0.6667, 0.2552], ["H", 0.3333, 0.0, 0.2552], ["H", 0.1667, 0.1667, 0.2552], ["H", 0.3333, 0.5, 0.2552], ["H", 0.5, 0.8333, 0.2552], ["H", 0.5, 0.3333, 0.2552], ["H", 0.6667, 0.6667, 0.2552], ["H", 0.8333, 0.0, 0.2552], ["H", 0.6667, 0.1667, 0.2552], ["H", 0.8333, 0.5, 0.2552], ["H", 0.0, 0.8333, 0.2552], ["H", 0.0, 0.3333, 0.2552], ["Si", 0.5013, 0.3309, 0.9519], ["B", 0.4706, 0.8517, 0.7702], ["N", 0.636, 0.3486, 0.8319], ["Si", 0.8036, 0.7114, 0.6669], ["O", 0.9966, 0.1452, 0.8056], ["O", 0.9135, 0.8708, 0.6795], ["B", 0.1248, 0.5419, 0.6959], ["B", 0.5336, 0.8968, 0.6755], ["O", 0.8003, 0.1846, 0.7785], ["O", 0.3454, 0.6421, 0.9671], ["O", 0.7699, 0.6954, 0.739], ["O", 0.9121, 0.0581, 0.7071], ["N", 0.135, 0.1152, 0.681], ["Si", 0.8335, 0.1257, 0.8076], ["B", 0.006, 0.4151, 0.8547], ["O", 0.9762, 0.6831, 0.9227], ["B", 0.3193, 0.3915, 0.7965], ["Si", 0.1069, 0.6814, 0.9409], ["N", 0.7923, 0.1477, 0.9609], ["O", 0.5795, 0.0114, 0.9156], ["O", 0.8527, 0.8116, 0.8692], ["B", 0.5151, 0.711, 0.8705], ["B", 0.9703, 0.9389, 0.8599], ["O", 0.4878, 0.9852, 0.626], ["N", 0.1898, 0.8409, 0.9619], ["O", 0.0381, 0.249, 0.7421], ["N", 0.2734, 0.4606, 0.8184], ["O", 0.0024, 0.0649, 0.8738], ["O", 0.1658, 0.5816, 0.7771], ["O", 0.4524, 0.1734, 0.7682], ["O", 0.8938, 0.4229, 0.7607], ["N", 0.1995, 0.3431, 0.9642], ["O", 0.5007, 0.5106, 0.6281], ["N", 0.7957, 0.7631, 0.9228], ["B", 0.98, 0.0114, 0.6889], ["O", 0.2637, 0.2864, 0.8565], ["B", 0.7208, 0.9952, 0.6435], ["O", 0.6298, 0.295, 0.6281], ["O", 0.7902, 0.1931, 0.8338], ["N", 0.6568, 0.8519, 0.9598], ["B", 0.2255, 0.4255, 0.6599], ["O", 0.0167, 0.7078, 0.7628], ["B", 0.7529, 0.8597, 0.9363], ["O", 0.0212, 0.5313, 0.6288], ["Si", 0.3625, 0.9367, 0.6502], ["N", 0.3351, 0.1893, 0.6307], ["O", 0.272, 0.7279, 0.8241], ["Si", 0.7275, 0.2871, 0.8509], ["B", 0.4269, 0.1026, 0.7018], ["O", 0.2172, 0.6763, 0.9168], ["O", 0.208, 0.8571, 0.6323], ["N", 0.434, 0.0908, 0.6705], ["O", 0.6136, 0.7152, 0.8895], ["N", 0.4882, 0.4798, 0.9627], ["B", 0.3498, 0.8708, 0.8308], ["O", 0.3905, 0.83, 0.6735], ["O", 0.3871, 0.6985, 0.8803], ["B", 0.5341, 0.3542, 0.8185], ["B", 0.6584, 0.1328, 0.8983], ["B", 0.2195, 0.3789, 0.8452], ["O", 0.4982, 0.9371, 0.8295], ["O", 0.0397, 0.484, 0.8281], ["B", 0.8424, 0.2796, 0.7559], ["N", 0.1045, 0.365, 0.865], ["N", 0.3503, 0.1656, 0.9652], ["Si", 0.6225, 0.9943, 0.9494], ["B", 0.3641, 0.1856, 0.7876], ["N", 0.4187, 0.3342, 0.801], ["B", 0.1792, 0.2858, 0.7462], ["B", 0.4827, 0.0881, 0.7504], ["Si", 0.1333, 0.2277, 0.8824], ["O", 0.7445, 0.3354, 0.692], ["N", 0.4565, 0.9507, 0.7584], ["B", 0.1489, 0.5653, 0.6414], ["O", 0.6358, 0.6703, 0.6727], ["Si", 0.171, 0.1612, 0.6452], ["O", 0.5455, 0.7219, 0.8415], ["B", 0.3513, 0.1764, 0.9124], ["Si", 0.8662, 0.1559, 0.9279], ["Si", 0.3443, 0.5028, 0.9518], ["Si", 0.9047, 0.7651, 0.7578], ["B", 0.9208, 0.1708, 0.723], ["O", 0.6105, 0.1699, 0.8747], ["N", 0.1741, 0.3227, 0.6353], ["O", 0.0306, 0.029, 0.6286], ["N", 0.1489, 0.5011, 0.6692], ["Si", 0.1408, 0.1933, 0.9427], ["N", 0.8127, 0.2116, 0.7268], ["O", 0.4883, 0.2966, 0.9173], ["N", 0.0476, 0.9414, 0.8336], ["N", 0.1037, 0.5808, 0.7206], ["Si", 0.0453, 0.573, 0.7541], ["O", 0.3481, 0.4575, 0.6753], ["B", 0.875, 0.7056, 0.9365], ["O", 0.804, 0.9847, 0.9198], ["O", 0.806, 0.1288, 0.63], ["Si", 0.0458, 0.0239, 0.8015], ["N", 0.5589, 0.3883, 0.6736], ["O", 0.0344, 0.048, 0.9627], ["O", 0.6816, 0.8676, 0.6281], ["O", 0.8504, 0.6757, 0.9654], ["O", 0.3348, 0.5321, 0.9178], ["O", 0.9549, 0.9144, 0.775], ["O", 0.284, 0.6372, 0.628], ["O", 0.8814, 0.4043, 0.8662], ["Si", 0.4932, 0.2428, 0.6504], ["Si", 0.1912, 0.5644, 0.8109], ["B", 0.7083, 0.4365, 0.6833], ["O", 0.8013, 0.2213, 0.9055], ["B", 0.7603, 0.7649, 0.8921], ["N", 0.4823, 0.9949, 0.9658], ["O", 0.8322, 0.6952, 0.6323], ["O", 0.7373, 0.9497, 0.811], ["O", 0.2507, 0.3639, 0.7701], ["N", 0.2256, 0.0705, 0.7983], ["B", 0.2257, 0.1424, 0.7068], ["B", 0.3114, 0.6366, 0.9054], ["B", 0.1968, 0.9869, 0.8256], ["O", 0.4949, 0.7651, 0.7864], ["O", 0.3325, 0.0388, 0.9165], ["O", 0.0334, 0.5408, 0.9631], ["N", 0.671, 0.982, 0.6727], ["O", 0.2889, 0.9518, 0.8386], ["N", 0.2271, 0.1971, 0.9111], ["N", 0.5458, 0.1478, 0.7211], ["B", 0.6982, 0.2242, 0.7117], ["O", 0.2486, 0.2422, 0.7276], ["O", 0.6497, 0.3458, 0.9654], ["Si", 0.5102, 0.5114, 0.6631], ["Si", 0.3377, 0.0035, 0.9508], ["Si", 0.5698, 0.8425, 0.8181], ["O", 0.2906, 0.0616, 0.713], ["O", 0.0354, 0.2327, 0.921], ["O", 0.8161, 0.5788, 0.6821]]}, "structure_after_r2scan": {"lattice_angstrom": [[9.228, 5.328, 0.0], [-9.228, 5.328, 0.0], [0.0, 0.0, 46.127]], "sites_fractional": [["Si", 0.9986, 0.5034, 0.5934], ["Si", 0.1729, 0.8371, 0.5952], ["Si", 0.0026, 0.0021, 0.593], ["Si", 0.167, 0.3319, 0.5964], ["Si", 0.3247, 0.6603, 0.5926], ["Si", 0.3346, 0.1714, 0.5927], ["Si", 0.5008, 0.5016, 0.5934], ["Si", 0.6686, 0.8367, 0.5932], ["Si", 0.4972, 0.9962, 0.591], ["Si", 0.6591, 0.3245, 0.5936], ["Si", 0.8319, 0.6689, 0.5964], ["Si", 0.8286, 0.1589, 0.5949], ["C", 0.1645, 0.6691, 0.5793], ["C", 0.3329, 0.0024, 0.5796], ["C", 0.167, 0.1691, 0.5797], ["C", 0.3314, 0.4974, 0.5807], ["C", 0.4963, 0.8276, 0.58], ["C", 0.5008, 0.3357, 0.5794], ["C", 0.6679, 0.6688, 0.581], ["C", 0.8358, 1.0, 0.5794], ["C", 0.6665, 0.1633, 0.5797], ["C", 0.8284, 0.4983, 0.5825], ["C", 0.0018, 0.8323, 0.5822], ["C", 0.998, 0.3323, 0.5828], ["Si", 0.1664, 0.6678, 0.5391], ["Si", 0.3325, 0.0002, 0.5391], ["Si", 0.1669, 0.1678, 0.5393], ["Si", 0.3325, 0.4988, 0.5397], ["Si", 0.4991, 0.8314, 0.5392], ["Si", 0.5, 0.3337, 0.5391], ["Si", 0.6673, 0.6672, 0.5398], ["Si", 0.834, 0.0002, 0.5392], ["Si", 0.6671, 0.1662, 0.5392], ["Si", 0.832, 0.4998, 0.5403], ["Si", 0.0004, 0.8327, 0.5402], ["Si", 0.9997, 0.3324, 0.5405], ["C", 0.1667, 0.5, 0.526], ["C", 0.3333, 0.8333, 0.526], ["C", 0.1667, 1.0, 0.526], ["C", 0.3333, 0.3333, 0.526], ["C", 0.5, 0.6667, 0.526], ["C", 0.5, 0.1667, 0.526], ["C", 0.6667, 0.5, 0.526], ["C", 0.8333, 0.8333, 0.526], ["C", 0.6667, 1.0, 0.526], ["C", 0.8333, 0.3333, 0.526], ["C", 0.0, 0.6667, 0.526], ["C", 0.0, 0.1667, 0.526], ["Si", 0.1667, 0.5, 0.4849], ["Si", 0.3333, 0.8333, 0.4849], ["Si", 0.1667, 1.0, 0.4849], ["Si", 0.3333, 0.3333, 0.4849], ["Si", 0.5, 0.6667, 0.4849], ["Si", 0.5, 0.1667, 0.4849], ["Si", 0.6667, 0.5, 0.4849], ["Si", 0.8333, 0.8333, 0.4849], ["Si", 0.6667, 1.0, 0.4849], ["Si", 0.8333, 0.3333, 0.4849], ["Si", 0.0, 0.6667, 0.4849], ["Si", 0.0, 0.1667, 0.4849], ["C", 0.1667, 0.6667, 0.4713], ["C", 0.3333, 0.0, 0.4713], ["C", 0.1667, 0.1667, 0.4713], ["C", 0.3333, 0.5, 0.4713], ["C", 0.5, 0.8333, 0.4713], ["C", 0.5, 0.3333, 0.4713], ["C", 0.6667, 0.6667, 0.4713], ["C", 0.8333, 0.0, 0.4713], ["C", 0.6667, 0.1667, 0.4713], ["C", 0.8333, 0.5, 0.4713], ["C", 0.0, 0.8333, 0.4713], ["C", 0.0, 0.3333, 0.4713], ["Si", 0.1667, 0.6667, 0.4303], ["Si", 0.3333, 0.0, 0.4303], ["Si", 0.1667, 0.1667, 0.4303], ["Si", 0.3333, 0.5, 0.4303], ["Si", 0.5, 0.8333, 0.4303], ["Si", 0.5, 0.3333, 0.4303], ["Si", 0.6667, 0.6667, 0.4303], ["Si", 0.8333, 0.0, 0.4303], ["Si", 0.6667, 0.1667, 0.4303], ["Si", 0.8333, 0.5, 0.4303], ["Si", 0.0, 0.8333, 0.4303], ["Si", 0.0, 0.3333, 0.4303], ["C", 1.0, 0.5, 0.4168], ["C", 0.1667, 0.8333, 0.4168], ["C", 0.0, 0.0, 0.4168], ["C", 0.1667, 0.3333, 0.4168], ["C", 0.3333, 0.6667, 0.4168], ["C", 0.3333, 0.1667, 0.4168], ["C", 0.5, 0.5, 0.4168], ["C", 0.6667, 0.8333, 0.4168], ["C", 0.5, 1.0, 0.4168], ["C", 0.6667, 0.3333, 0.4168], ["C", 0.8333, 0.6667, 0.4168], ["C", 0.8333, 0.1667, 0.4168], ["Si", 1.0, 0.5, 0.3758], ["Si", 0.1667, 0.8333, 0.3758], ["Si", 0.0, 0.0, 0.3758], ["Si", 0.1667, 0.3333, 0.3758], ["Si", 0.3333, 0.6667, 0.3758], ["Si", 0.3333, 0.1667, 0.3758], ["Si", 0.5, 0.5, 0.3758], ["Si", 0.6667, 0.8333, 0.3758], ["Si", 0.5, 1.0, 0.3758], ["Si", 0.6667, 0.3333, 0.3758], ["Si", 0.8333, 0.6667, 0.3758], ["Si", 0.8333, 0.1667, 0.3758], ["C", 0.1667, 0.6667, 0.3621], ["C", 0.3333, 0.0, 0.3621], ["C", 0.1667, 0.1667, 0.3621], ["C", 0.3333, 0.5, 0.3621], ["C", 0.5, 0.8333, 0.3621], ["C", 0.5, 0.3333, 0.3621], ["C", 0.6667, 0.6667, 0.3621], ["C", 0.8333, 0.0, 0.3621], ["C", 0.6667, 0.1667, 0.3621], ["C", 0.8333, 0.5, 0.3621], ["C", 0.0, 0.8333, 0.3621], ["C", 0.0, 0.3333, 0.3621], ["H", 0.1667, 0.6667, 0.3389], ["H", 0.3333, 0.0, 0.3389], ["H", 0.1667, 0.1667, 0.3389], ["H", 0.3333, 0.5, 0.3389], ["H", 0.5, 0.8333, 0.3389], ["H", 0.5, 0.3333, 0.3389], ["H", 0.6667, 0.6667, 0.3389], ["H", 0.8333, 0.0, 0.3389], ["H", 0.6667, 0.1667, 0.3389], ["H", 0.8333, 0.5, 0.3389], ["H", 0.0, 0.8333, 0.3389], ["H", 0.0, 0.3333, 0.3389], ["Si", 0.0052, 0.5057, 0.9984], ["Si", 0.1676, 0.8318, 0.9998], ["Si", 0.0052, 0.0085, 0.9988], ["Si", 0.17, 0.3333, 0.0009], ["Si", 0.336, 0.6641, 0.002], ["Si", 0.3344, 0.1661, 0.0026], ["Si", 0.5002, 0.4976, 0.0007], ["Si", 0.6648, 0.832, 0.9981], ["Si", 0.4943, 0.9982, 0.0027], ["Si", 0.6658, 0.3349, 0.0005], ["Si", 0.8357, 0.6691, 0.9999], ["Si", 0.8247, 0.1627, 0.998], ["C", 0.169, 0.6671, 0.0139], ["C", 0.329, 0.9974, 0.0154], ["C", 0.1677, 0.1675, 0.0147], ["C", 0.3348, 0.4987, 0.0153], ["C", 0.5016, 0.8331, 0.0141], ["C", 0.5012, 0.3341, 0.0152], ["C", 0.6672, 0.6672, 0.0125], ["C", 0.8335, 0.9998, 0.0121], ["C", 0.6645, 0.1675, 0.0139], ["C", 0.836, 0.5014, 0.0127], ["C", 0.002, 0.8374, 0.0124], ["C", 0.9977, 0.3326, 0.011], ["Si", 0.1669, 0.6667, 0.0546], ["Si", 0.332, 0.999, 0.0554], ["Si", 0.1665, 0.1665, 0.055], ["Si", 0.3336, 0.4993, 0.0553], ["Si", 0.5008, 0.8331, 0.0548], ["Si", 0.5001, 0.3337, 0.0553], ["Si", 0.6666, 0.6671, 0.0541], ["Si", 0.8334, 0.9997, 0.0537], ["Si", 0.6667, 0.1672, 0.0546], ["Si", 0.8339, 0.5, 0.0541], ["Si", 0.0006, 0.8347, 0.054], ["Si", 0.9989, 0.333, 0.0535], ["C", 0.1667, 0.5, 0.0681], ["C", 0.3333, 0.8333, 0.0681], ["C", 0.1667, 1.0, 0.0681], ["C", 0.3333, 0.3333, 0.0681], ["C", 0.5, 0.6667, 0.0681], ["C", 0.5, 0.1667, 0.0681], ["C", 0.6667, 0.5, 0.0681], ["C", 0.8333, 0.8333, 0.0681], ["C", 0.6667, 1.0, 0.0681], ["C", 0.8333, 0.3333, 0.0681], ["C", 0.0, 0.6667, 0.0681], ["C", 0.0, 0.1667, 0.0681], ["Si", 0.1667, 0.5, 0.1092], ["Si", 0.3333, 0.8333, 0.1092], ["Si", 0.1667, 1.0, 0.1092], ["Si", 0.3333, 0.3333, 0.1092], ["Si", 0.5, 0.6667, 0.1092], ["Si", 0.5, 0.1667, 0.1092], ["Si", 0.6667, 0.5, 0.1092], ["Si", 0.8333, 0.8333, 0.1092], ["Si", 0.6667, 1.0, 0.1092], ["Si", 0.8333, 0.3333, 0.1092], ["Si", 0.0, 0.6667, 0.1092], ["Si", 0.0, 0.1667, 0.1092], ["C", 0.1667, 0.6667, 0.1228], ["C", 0.3333, 0.0, 0.1228], ["C", 0.1667, 0.1667, 0.1228], ["C", 0.3333, 0.5, 0.1228], ["C", 0.5, 0.8333, 0.1228], ["C", 0.5, 0.3333, 0.1228], ["C", 0.6667, 0.6667, 0.1228], ["C", 0.8333, 0.0, 0.1228], ["C", 0.6667, 0.1667, 0.1228], ["C", 0.8333, 0.5, 0.1228], ["C", 0.0, 0.8333, 0.1228], ["C", 0.0, 0.3333, 0.1228], ["Si", 0.1667, 0.6667, 0.1638], ["Si", 0.3333, 0.0, 0.1638], ["Si", 0.1667, 0.1667, 0.1638], ["Si", 0.3333, 0.5, 0.1638], ["Si", 0.5, 0.8333, 0.1638], ["Si", 0.5, 0.3333, 0.1638], ["Si", 0.6667, 0.6667, 0.1638], ["Si", 0.8333, 0.0, 0.1638], ["Si", 0.6667, 0.1667, 0.1638], ["Si", 0.8333, 0.5, 0.1638], ["Si", 0.0, 0.8333, 0.1638], ["Si", 0.0, 0.3333, 0.1638], ["C", 1.0, 0.5, 0.1773], ["C", 0.1667, 0.8333, 0.1773], ["C", 0.0, 0.0, 0.1773], ["C", 0.1667, 0.3333, 0.1773], ["C", 0.3333, 0.6667, 0.1773], ["C", 0.3333, 0.1667, 0.1773], ["C", 0.5, 0.5, 0.1773], ["C", 0.6667, 0.8333, 0.1773], ["C", 0.5, 1.0, 0.1773], ["C", 0.6667, 0.3333, 0.1773], ["C", 0.8333, 0.6667, 0.1773], ["C", 0.8333, 0.1667, 0.1773], ["Si", 1.0, 0.5, 0.2183], ["Si", 0.1667, 0.8333, 0.2183], ["Si", 0.0, 0.0, 0.2183], ["Si", 0.1667, 0.3333, 0.2183], ["Si", 0.3333, 0.6667, 0.2183], ["Si", 0.3333, 0.1667, 0.2183], ["Si", 0.5, 0.5, 0.2183], ["Si", 0.6667, 0.8333, 0.2183], ["Si", 0.5, 1.0, 0.2183], ["Si", 0.6667, 0.3333, 0.2183], ["Si", 0.8333, 0.6667, 0.2183], ["Si", 0.8333, 0.1667, 0.2183], ["C", 0.1667, 0.6667, 0.232], ["C", 0.3333, 0.0, 0.232], ["C", 0.1667, 0.1667, 0.232], ["C", 0.3333, 0.5, 0.232], ["C", 0.5, 0.8333, 0.232], ["C", 0.5, 0.3333, 0.232], ["C", 0.6667, 0.6667, 0.232], ["C", 0.8333, 0.0, 0.232], ["C", 0.6667, 0.1667, 0.232], ["C", 0.8333, 0.5, 0.232], ["C", 0.0, 0.8333, 0.232], ["C", 0.0, 0.3333, 0.232], ["H", 0.1667, 0.6667, 0.2552], ["H", 0.3333, 0.0, 0.2552], ["H", 0.1667, 0.1667, 0.2552], ["H", 0.3333, 0.5, 0.2552], ["H", 0.5, 0.8333, 0.2552], ["H", 0.5, 0.3333, 0.2552], ["H", 0.6667, 0.6667, 0.2552], ["H", 0.8333, 0.0, 0.2552], ["H", 0.6667, 0.1667, 0.2552], ["H", 0.8333, 0.5, 0.2552], ["H", 0.0, 0.8333, 0.2552], ["H", 0.0, 0.3333, 0.2552], ["Si", 0.4965, 0.3265, 0.9517], ["B", 0.4503, 0.7972, 0.7672], ["N", 0.6274, 0.3043, 0.8276], ["Si", 0.8075, 0.6894, 0.6667], ["O", 0.9738, 0.0967, 0.8034], ["O", 0.9279, 0.845, 0.679], ["B", 0.1146, 0.5181, 0.6953], ["B", 0.5283, 0.8882, 0.6757], ["O", 0.7745, 0.1336, 0.7762], ["O", 0.3424, 0.6384, 0.9671], ["O", 0.746, 0.6351, 0.7388], ["O", 0.9017, 0.0234, 0.7041], ["N", 0.1332, 0.0986, 0.6795], ["Si", 0.8102, 0.0739, 0.8049], ["B", 0.9925, 0.3656, 0.8514], ["O", 0.9694, 0.6784, 0.9227], ["B", 0.3063, 0.3459, 0.7954], ["Si", 0.1006, 0.6779, 0.9409], ["N", 0.7806, 0.1378, 0.9616], ["O", 0.5632, 0.9857, 0.9154], ["O", 0.8317, 0.7782, 0.8679], ["B", 0.5001, 0.6941, 0.8704], ["B", 0.9548, 0.8995, 0.8585], ["O", 0.4837, 0.9786, 0.6259], ["N", 0.1851, 0.8369, 0.9618], ["O", 0.0196, 0.198, 0.742], ["N", 0.2691, 0.4229, 0.8171], ["O", 0.9968, 0.0261, 0.8734], ["O", 0.1574, 0.5416, 0.7753], ["O", 0.4359, 0.1143, 0.7686], ["O", 0.8835, 0.3775, 0.761], ["N", 0.1971, 0.3391, 0.9641], ["O", 0.5036, 0.5042, 0.6283], ["N", 0.7888, 0.7587, 0.9221], ["B", 0.9813, 0.9861, 0.6872], ["O", 0.2598, 0.2482, 0.8549], ["B", 0.7184, 0.99, 0.6436], ["O", 0.625, 0.2867, 0.628], ["O", 0.7677, 0.1371, 0.8319], ["N", 0.6522, 0.8434, 0.9602], ["B", 0.2283, 0.4189, 0.6591], ["O", 0.9952, 0.6591, 0.7636], ["B", 0.7464, 0.8545, 0.9361], ["O", 0.019, 0.528, 0.6287], ["Si", 0.3578, 0.9278, 0.65], ["N", 0.3328, 0.1815, 0.6301], ["O", 0.2483, 0.679, 0.8236], ["Si", 0.7122, 0.2392, 0.8477], ["B", 0.4186, 0.0838, 0.702], ["O", 0.2086, 0.6695, 0.9169], ["O", 0.2052, 0.8495, 0.6316], ["N", 0.4245, 0.0792, 0.6706], ["O", 0.6033, 0.7156, 0.8901], ["N", 0.4838, 0.4756, 0.9626], ["B", 0.3271, 0.824, 0.8285], ["O", 0.3855, 0.8207, 0.673], ["O", 0.3729, 0.6856, 0.8796], ["B", 0.5203, 0.3056, 0.8153], ["B", 0.6387, 0.1064, 0.8979], ["B", 0.2158, 0.3414, 0.8435], ["O", 0.475, 0.8919, 0.8254], ["O", 0.0229, 0.4278, 0.8242], ["B", 0.8276, 0.2352, 0.7547], ["N", 0.0955, 0.3232, 0.8625], ["N", 0.3515, 0.1611, 0.9654], ["Si", 0.6133, 0.9811, 0.9493], ["B", 0.3437, 0.1322, 0.7858], ["N", 0.4005, 0.2824, 0.7988], ["B", 0.1648, 0.2517, 0.7452], ["B", 0.4707, 0.0378, 0.7491], ["Si", 0.1262, 0.191, 0.8794], ["O", 0.7314, 0.3069, 0.6922], ["N", 0.4406, 0.8963, 0.7541], ["B", 0.1459, 0.5579, 0.6411], ["O", 0.6433, 0.6587, 0.673], ["Si", 0.1688, 0.153, 0.6444], ["O", 0.5248, 0.6845, 0.8415], ["B", 0.3395, 0.1683, 0.9129], ["Si", 0.8528, 0.1526, 0.9285], ["Si", 0.3401, 0.4987, 0.9516], ["Si", 0.8811, 0.7118, 0.7574], ["B", 0.9069, 0.1311, 0.7214], ["O", 0.5942, 0.1288, 0.8722], ["N", 0.1756, 0.3164, 0.6346], ["O", 0.0264, 0.0233, 0.628], ["N", 0.1473, 0.4902, 0.6682], ["Si", 0.1247, 0.1909, 0.9421], ["N", 0.8025, 0.1754, 0.7249], ["O", 0.4751, 0.2916, 0.9172], ["N", 0.0266, 0.8971, 0.832], ["N", 0.0881, 0.5484, 0.7203], ["Si", 0.0301, 0.5301, 0.754], ["O", 0.3501, 0.4516, 0.6746], ["B", 0.8691, 0.7034, 0.9361], ["O", 0.7962, 0.9815, 0.9202], ["O", 0.8034, 0.1237, 0.6299], ["Si", 0.0224, 0.975, 0.7995], ["N", 0.5547, 0.3746, 0.6742], ["O", 0.0279, 0.0463, 0.963], ["O", 0.6806, 0.8623, 0.6281], ["O", 0.846, 0.6773, 0.9652], ["O", 0.3258, 0.525, 0.9177], ["O", 0.9269, 0.8618, 0.7737], ["O", 0.2811, 0.6287, 0.6276], ["O", 0.8679, 0.3529, 0.8628], ["Si", 0.4879, 0.2317, 0.6504], ["Si", 0.1791, 0.5194, 0.809], ["B", 0.7024, 0.4129, 0.6836], ["O", 0.7733, 0.2094, 0.9076], ["B", 0.747, 0.752, 0.8917], ["N", 0.4763, 0.9869, 0.9658], ["O", 0.8317, 0.6804, 0.6317], ["O", 0.7136, 0.8983, 0.808], ["O", 0.2287, 0.3173, 0.7703], ["N", 0.2011, 0.0211, 0.7956], ["B", 0.2242, 0.1321, 0.7053], ["B", 0.3009, 0.6283, 0.9052], ["B", 0.1738, 0.939, 0.8232], ["O", 0.4708, 0.7112, 0.7848], ["O", 0.3284, 0.0339, 0.9166], ["O", 0.0283, 0.5382, 0.9632], ["N", 0.6647, 0.9762, 0.6721], ["O", 0.2661, 0.9047, 0.8363], ["N", 0.2107, 0.1825, 0.9114], ["N", 0.5356, 0.1114, 0.7207], ["B", 0.6868, 0.1895, 0.7106], ["O", 0.2468, 0.2392, 0.7241], ["O", 0.6465, 0.3439, 0.965], ["Si", 0.5128, 0.502, 0.6634], ["Si", 0.3342, 0.9988, 0.9509], ["Si", 0.5467, 0.7947, 0.8159], ["O", 0.2854, 0.0504, 0.7136], ["O", 0.0209, 0.2333, 0.9224], ["O", 0.8152, 0.5531, 0.681]]}, "definitions": "The barrier for holes is the channel's valence edge less the insulator's, and that for electrons is the insulator's conduction edge less the channel's. By our own rule, the glass's valence edge passes over one filled level for every 20 anions, which in oxides usually puts it 0.2 to 0.7 eV under the highest, and with nitrogen can put it further. Its conduction edge passes over up to as many empty levels that are spread over fewer than ten atoms.", "run_times": ["r²SCAN and HSE06 on the channel's crystal (8 atoms): 8 s on 16 vCPUs (Intel Xeon).", "melt, quench and vibrations of the glass with PET-MAD, 6 runs (129 atoms): 2,618 to 5,615 s each on 4 vCPUs (AMD EPYC).", "r²SCAN relaxation of the glass in the DFT code, 6 runs (129 atoms): 189 to 441 s each on 16 vCPUs (AMD EPYC, Intel Xeon).", "levels of the glass in the DFT code, once with HSE06 and twice with dielectric-dependent PBE0, 6 runs (129 atoms): 208 to 407 s each on 16 vCPUs (AMD EPYC).", "melt and quench of the insulator on the channel with PET-MAD, 10 runs (302 atoms): 709 to 1,896 s each on 16 vCPUs (AMD EPYC, Intel Xeon).", "r²SCAN relaxation of the stack in the DFT code, 10 runs (398 atoms): 198 to 577 s each on 16 vCPUs (AMD EPYC, Intel Xeon)."]}